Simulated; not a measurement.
{"formula": "Cs2VTeSe2", "space_group": "C2/m", "property": "relaxed structure and formation energy", "method": {"name": "r²SCAN+rVV10", "program": "dft"}, "notes": ["A learned potential took the relaxation's first steps, and DFT finished it. No distortion of lower symmetry was looked for, except any that an order of spins or orbitals brings, so the crystal may be unstable against one.", "The values with spin–orbit coupling rest on a further run, with no atom moved and the spins started along c. All the others leave it out.", "The hull is built from a list of measured and predicted phases of these elements, in the same method. Most of those were relaxed by a learned potential and then loosely by DFT, which in a few left the potential's cell as it was.", "In our tests the cohesive energies of 22 transition metals missed by 0.4 eV per atom on average, and a compound carries its elements' errors in proportion.", "A label such as Cs1 counts that element's sites, in the structure's order.", "The formation energy is relative to bcc Cs, bcc V, trigonal Te and trigonal Se.", "Our list of phases has no other structure of this formula, so none was compared.", "Its gap is called direct or indirect in the zone of the magnetic cell, which is twice as large as the crystal's primitive cell and folds its bands.", "Without a U, the gap in r²SCAN+rVV10 of a compound with moments on an open d shell can be several times too narrow.", "r²SCAN+rVV10 can choose the wrong magnetic order, or give one to a crystal that really has none."], "structure": {"cell": {"a": 14.364, "b": 7.567, "c": 10.468, "beta": 125.16}, "sites": [["Cs", "4i", 0.0753, 0, 0.3554], ["Cs", "4i", 0.2754, 0, 0.164], ["V", "4i", 0.3983, 0, 0.8427], ["Te", "4i", 0.3998, 0, 0.6048], ["Se", "4g", 0, 0.2513, 0], ["Se", "4i", 0.2178, 0, 0.7778]], "relaxed_in": "r²SCAN+rVV10", "before_relaxation": {"source": "a calculated one from the Open Quantum Materials Database", "space_group": "C2/m", "cell": {"a": 14.879, "b": 7.691, "c": 10.79, "beta": 126.76}, "sites": [["Cs", "4i", 0.0744, 0, 0.3549], ["Cs", "4i", 0.2841, 0, 0.1712], ["V", "4i", 0.4, 0, 0.8481], ["Te", "4i", 0.3948, 0, 0.6109], ["Se", "4g", 0, 0.2515, 0], ["Se", "4i", 0.2224, 0, 0.7829]]}}, "values": {"formation_energy_eV_per_atom": -1.169, "energy_above_hull_meV_per_atom": 26, "cohesive_energy_eV_per_atom": 3.57, "band_gap_eV": 0.81, "gap_is_direct": true, "least_direct_gap_eV": 0.81, "density_g_per_cm3": 4.3, "volume_Å3_per_atom": 38.76, "magnetic_order": "antiferromagnetic", "kind_of_order_is_decided_in_this_method": true, "net_moment_μB_per_formula_unit": 0.0, "formation_energy_with_spin_orbit_eV_per_atom": -1.168, "band_gap_with_spin_orbit_eV": 0.8, "dimensions_of_bonding": 3, "is_polar": false, "nearest_neighbours_Å": {"V–Se": 2.27, "V–Te": 2.5, "Cs–Se": 3.59}, "neighbours": {"Cs1": "4 Se (1 at 3.59, 1 at 3.65 and 2 at 3.74 Å) and 3 Te (2 at 3.80 and 1 at 3.81 Å)", "Cs2": "5 Se (1 at 3.63, 2 at 3.79 and 2 at 3.82 Å) and 2 Te at 3.82 and 3.87 Å", "V": "3 Se (1 at 2.27 and 2 at 2.37 Å), 1 Te at 2.50 Å and 1 V at 2.88 Å [VSe₃Te tetrahedron, angles 105 to 111°]", "Te": "1 V at 2.50 Å and 5 Cs at 3.80 to 3.87 Å", "Se1": "2 V at 2.37 Å (75° apart) and 4 Cs (2 at 3.74 and 2 at 3.79 Å)", "Se2": "1 V at 2.27 Å and 5 Cs at 3.59 to 3.82 Å"}, "lowest_mixture_of_other_formulas": [{"formula": "Cs3VSe4", "space_group": "Pnma", "share_of_atoms": 0.444, "formation_energy_eV_per_atom": -1.328, "structure_is_from": "Alexandria"}, {"formula": "Cs2Te2", "space_group": "Pbam", "share_of_atoms": 0.333, "formation_energy_eV_per_atom": -1.103, "structure_is_from": "the Materials Project"}, {"formula": "VSe", "space_group": "P6_3/mmc", "share_of_atoms": 0.222, "formation_energy_eV_per_atom": -1.064, "structure_is_from": "the Materials Project"}], "energy_above_that_mixture_meV_per_atom": 26}, "notes_on_the_results": {"notes": ["Through its 1 Te and 3 Se, V shares an edge with 1 V. That count leaves out Cs."], "on_the_method": {"known_error": "On compounds with a large volume per atom in our tests, it missed measured formation enthalpies by 0.06 eV per atom and volumes by 1.7% on average. Its competing phases and elements may have used any of our builds. Put on one zero, their energies agreed within 0.13 meV per atom in nine of ten, but about one magnetic run in fifty ended in another state."}}, "run_times": {"relaxation_and_ground_state": ["The learned potential PET-OMat, first guess at the structure, which DFT may not use (12 atoms): 14 s on 4 vCPUs (AMD EPYC).", "r²SCAN+rVV10 single point, 2 runs (12 atoms): 9 s (45 k-points, light settings) and 17 s (24 k-points, spin-polarised) on 4 vCPUs (AMD EPYC).", "r²SCAN+rVV10 single point, 24 runs (spin-polarised): from 7 s (12 atoms, 48 k-points, light settings) to 61 s (24 atoms, 64 k-points, light settings) on 16 vCPUs, summing to 6.8 min.", "r²SCAN+rVV10 relaxation, 6 runs: from 16 s (12 atoms, 45 k-points, 7 steps) to 55 s (24 atoms, 24 k-points, spin-polarised, 6 steps) on 16 vCPUs (AMD EPYC), summing to 3.3 min.", "r²SCAN+rVV10 single point with band energies, 3 runs (24 atoms, spin-polarised): from 32 s (18 k-points, bands at 12 k-points) to 2.9 min (48 k-points, bands at 104 k-points) on 16 vCPUs (AMD EPYC), summing to 4.7 min.", "r²SCAN+rVV10+SOC single point with band energies (24 atoms, 18 k-points, bands at 12 k-points): 77 s on 16 vCPUs (AMD EPYC).", "Together these used 4.3 vCPU-hours."]}}